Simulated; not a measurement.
{"formula": "PtCu3", "space_group": "Pm-3m", "property": "relaxed structure and ground state", "method": {"name": "r²SCANh", "program": "dft", "in_general": "The crystal is relaxed with density functional theory in a plane-wave PAW code, using r²SCANh, a hybrid of r²SCAN with a tenth of exact exchange, with spin. DFT starts from a learned potential's guess (PET-MAD or PET-OMat) where that lies near the starting structure, and from the starting structure too where the guess goes far. A few collinear magnetic orders are tried wherever a moment survives, and the relaxation keeps the starting symmetry unless such an order lowers it. All this is at 0 K, for perfectly ordered crystals, without zero-point energy, spin–orbit coupling, a Hubbard U or long-range dispersion forces. Here r²SCAN relaxes each crystal first and searches its magnetic orders. r²SCANh then relaxes it again on a coarser k-mesh, and its energy is corrected to the usual mesh by the change that r²SCAN shows between the two. That leaves an error of about 2 meV per atom in an insulator, and up to 20 in a metal. Where both functionals give a crystal no moments and a gap of over 0.15 eV, and r²SCAN shows that the coarser mesh displaces its structure, that is corrected in the same way."}, "notes": ["r²SCANh began from r²SCAN's result, and ran on a coarser k-mesh. Its energy is corrected to the usual mesh by the change that r²SCAN shows between the two, which in a metal leaves it uncertain by 5 to 20 meV per atom."], "structure": {"cell": {"a": 3.684}, "sites": [["Pt", "1a", 0, 0, 0], ["Cu", "3c", 0, 0.5, 0.5]], "relaxed_in": "r²SCANh", "starting_structure": "a calculated one from the Materials Project", "before_relaxation": {"space_group": "Pm-3m", "cell": {"a": 3.683}, "sites": [["Pt", "1a", 0, 0, 0], ["Cu", "3c", 0, 0.5, 0.5]]}}, "values": {"volume_Å3_per_atom": 12.5, "density_g_per_cm3": 12.82, "formation_energy_eV_per_atom": -0.178, "band_gap_eV": 0.0, "magnetic_order": "none"}, "notes_on_the_results": {"notes": ["Relaxed PtCu₃: space group Pm-3m, 4 atoms in the primitive cell, 12.50 Å³ per atom, 12.82 g/cm³", "Neighbours: Pt has 12 Cu at 2.60 Å [cuboctahedron]. Cu has 4 Pt at 2.60 Å and 8 Cu at 2.60 Å [cuboctahedron]. The shortest Pt–Pt distance is 3.68 Å.", "Formation energy: −0.178 eV per atom, from fcc Pt (space group Fm-3m, ferromagnetic in the lowest state that our search found in r²SCANh, unlike the real metal) and fcc Cu (space group Fm-3m).", "Magnetism: no moments. No lower state with moments came from a search in r²SCAN, or from a start with high spins in r²SCANh.", "r²SCAN had relaxed the crystal to 12.50 Å³ per atom.", "Band gap (r²SCANh): none, so it is a metal."]}, "run_times": {"this_calculation": ["r²SCAN single point, 6 runs (4 atoms): from 3 s (686 k-points, spin-polarised, light settings) to 16 s (256 k-points, spin-polarised) on 4 vCPUs, summing to 40 s.", "r²SCAN relaxation, 2 runs (4 atoms): 4 s (686 k-points, 4 steps) and 18 s (4,394 k-points, 2 steps) on 4 vCPUs (Intel Xeon).", "r²SCANh single point, 3 runs (4 atoms, 500 k-points): from 32 s to 61 s (spin-polarised) on 16 vCPUs (Intel Xeon), summing to 2.5 min.", "r²SCANh relaxation (4 atoms, 500 k-points, 3 steps): 87 s on 16 vCPUs (AMD EPYC).", "Together these used 68 vCPU-minutes."]}}